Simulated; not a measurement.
{"formula": "BaInGaF6", "space_group": "P3m1", "property": "phonon spectrum", "method": {"name": "harmonic phonons by finite displacements in r²SCAN", "program": "The DFT code for the forces and phonopy 4.13 for the interpolation, with our own scripts for the force constants and sums", "known_error": "In our tests of r²SCAN on insulators without moments, the highest optical frequency at Γ, without any longitudinal shift, was typically 1.3% from the measured one (91 crystals) and the entropy at 298 K 1.2% (62), with nine in ten within about 6 and 4%, but one soft polar mode was 30% too low."}, "notes": ["The force constants are from frozen waves at 6 distinct wavevectors, on a superlattice that is at least 11 Å across.", "The LO–TO splitting is from Born charges and ε∞ found by perturbation theory with r²SCAN.", "The optical frequencies at Γ are without the shift of the longitudinal modes.", "The sums over the modes are given whether or not the crystal survives to each temperature, and leave out anharmonicity and thermal expansion.", "An instability between the calculated wavevectors could be missed, as could a weak one to a uniform strain.", "The Debye temperature is that of a Debye spectrum with the same mean frequency, and can lie far from the usual one, which rests on the sound waves.", "The dispersion's lines are in the reciprocal axes of the conventional cell, and run from Γ up to the wave that doubles the primitive cell. A point with * is interpolated, which is least sure for the lowest branches, and can make a real mode imaginary. At ζ = 0 the longitudinal modes have their shift for that direction.", "The remaining notes are on the crystal's structure and ground state.", "The gap of a halide in r²SCAN is typically 25 to 35% too narrow, by our tests."], "values": {"has_imaginary_modes": false, "highest_frequency_cm-1": 527, "optical_frequencies_at_gamma_cm-1": [59, 69, 69, 75, 86, 86, 88, 94, 94, 188, 188, 209, 235, 235, 245, 275, 281, 281, 356, 356, 464, 477, 477, 522], "highest_longitudinal_frequency_at_gamma_cm-1": 524, "frequencies_at_zone_boundary_cm-1": {"L": [37, 56, 58, 72, 80, 86, 101, 103, 110, 119, 119, 136, 152, 160, 209, 234, 246, 280, 289, 294, 318, 363, 396, 450, 473, 488, 517], "M": [43, 49, 55, 63, 64, 79, 85, 102, 110, 113, 120, 142, 180, 186, 215, 234, 242, 280, 282, 292, 321, 358, 393, 441, 475, 517, 523], "A": [56, 56, 64, 64, 72, 82, 82, 91, 91, 92, 107, 122, 163, 163, 203, 239, 239, 252, 282, 282, 319, 363, 363, 473, 473, 487, 527]}, "dispersion_cm-1": {"(ζ, 0, 0)": {"ζ = 0": [0, 0, 0, 59, 69, 75, 84, 85, 86, 88, 94, 171, 188, 191, 209, 235, 245, 252, 275, 281, 331, 356, 356, 464, 477, 522, 524], "ζ = 1/4*": [29, 31, 52, 66, 68, 81, 83, 86, 96, 100, 100, 162, 184, 188, 212, 238, 238, 271, 280, 281, 328, 357, 371, 455, 476, 519, 524], "ζ = 1/2": [43, 49, 55, 63, 64, 79, 85, 102, 110, 113, 120, 142, 180, 186, 215, 234, 242, 280, 282, 292, 321, 358, 393, 441, 475, 517, 523]}, "(ζ, ζ, 0)": {"ζ = 0": [0, 0, 0, 59, 69, 75, 84, 85, 86, 88, 94, 171, 188, 191, 209, 235, 245, 252, 275, 281, 331, 356, 356, 464, 477, 522, 524], "ζ = 1/3*": [39, 49, 62, 68, 76, 77, 97, 106, 114, 116, 122, 123, 174, 191, 218, 234, 248, 272, 283, 305, 310, 375, 376, 439, 496, 503, 518], "ζ = 1/2": [43, 49, 55, 63, 64, 79, 85, 102, 110, 113, 120, 142, 180, 186, 215, 234, 242, 280, 282, 292, 321, 358, 393, 441, 475, 517, 523]}, "(0, 0, ζ)": {"ζ = 0": [0, 0, 0, 69, 69, 72, 75, 85, 85, 94, 94, 143, 188, 188, 209, 235, 235, 264, 281, 281, 312, 356, 356, 477, 477, 508, 523], "ζ = 1/4": [33, 33, 56, 71, 71, 82, 83, 83, 84, 92, 92, 137, 176, 176, 206, 237, 237, 257, 282, 282, 316, 360, 360, 475, 475, 496, 526], "ζ = 1/2": [56, 56, 64, 64, 72, 82, 82, 91, 91, 92, 107, 122, 163, 163, 203, 239, 239, 252, 282, 282, 319, 363, 363, 473, 473, 487, 527]}}, "density_of_states": {"bin_width_cm-1": 40, "percent_of_modes": [3, 15, 23, 4, 7, 8, 7, 11, 2, 7, 0, 7, 6, 2]}, "mean_frequency_cm-1": 219, "mean_frequency_by_element_cm-1": {"Ba": 83, "In": 70, "Ga": 254, "F": 261}, "debye_temperature_of_the_mean_frequency_K": 420, "widest_gap_cm-1": 42, "branch_groups": [{"branches": 14, "range_cm-1": [0, 191], "kinetic_energy_percent": {"F": 49, "Ba": 21, "In": 21}}, {"branches": 1, "range_cm-1": [203, 218], "kinetic_energy_percent": {"F": 99}}, {"branches": 6, "range_cm-1": [234, 331], "kinetic_energy_percent": {"F": 82, "Ga": 17}}, {"branches": 2, "range_cm-1": [356, 397], "kinetic_energy_percent": {"F": 99}}, {"branches": 4, "range_cm-1": [439, 527], "kinetic_energy_percent": {"F": 81, "Ga": 19}}], "zero_point_energy_meV_per_atom": 40.8, "vibrational_free_energy_meV_per_atom": {"50 K": 40, "100 K": 36, "200 K": 17, "298 K": -11, "600 K": -138, "1000 K": -365}, "vibrational_entropy_J_per_K_mol_atoms": {"50 K": 4.5, "100 K": 11.7, "200 K": 23.3, "298 K": 31.7, "600 K": 48.0, "1000 K": 60.5}, "isochoric_heat_capacity_J_per_K_mol_atoms": {"50 K": 7.5, "100 K": 13.5, "200 K": 19.6, "298 K": 22.1, "600 K": 24.1, "1000 K": 24.6}, "isochoric_specific_heat_at_298_K_J_per_g_K": 0.456, "mean_on_site_force_constant_N_per_m": {"Ba": 69, "In": 44, "Ga": 363, "F": 98}, "rms_displacement_along_one_axis_at_298_K_Å": {"Ba": 0.118, "In": 0.144, "Ga": 0.098, "F": 0.139}, "rms_displacement_along_one_axis_at_0_K_Å": {"Ba": 0.042, "In": 0.05, "Ga": 0.041, "F": 0.071}, "rms_displacement_by_axis_at_298_K_Å": {"Ba": {"c": 0.112, "perpendicular to c": 0.121}, "In": {"c": 0.161, "perpendicular to c": 0.135}, "Ga": {"c": 0.115, "perpendicular to c": 0.089}, "F": {"c": 0.146, "perpendicular to c": 0.136}}}, "structure": {"cell": {"a": 5.736, "c": 4.709}, "sites": [["Ba", "1a", 0, 0, 0], ["In", "1b", "1/3", "2/3", 0.4682], ["Ga", "1c", "2/3", "1/3", 0.6732], ["F", "3d", 0.5093, 0.4907, 0.9032], ["F", "3d", 0.8302, 0.1698, 0.4653]], "relaxed_in": "r²SCAN", "starting_structure": "a calculated one from the Alexandria database"}, "ground_state": {"method": "r²SCAN", "program": "dft", "energy_above_hull_meV_per_atom": 43, "magnetic_order": "none"}, "notes_on_the_results": {"notes": ["The zone's boundary is listed only where a wave doubles the cell. The softest mode there has 52% of its kinetic energy on In and 41% on Ba. In moves furthest."]}, "run_times": {"this_property": ["r²SCAN single point, 15 runs (9 atoms, 128 k-points): 8 to 16 s each on 4 vCPUs (AMD EPYC), summing to 3.4 min.", "r²SCAN single point, 62 runs: from 7 s (18 atoms, 4×4×4 k-mesh) to 20 s (36 atoms, 32 k-points) on 16 vCPUs (AMD EPYC), summing to 12 min.", "r²SCAN DFPT permittivity and Born charges with their ground state (9 atoms, 80 k-points, further k-points of its own for the field's response): 17 s on 4 vCPUs (AMD EPYC).", "phonopy, phonon spectrum and thermal properties from given force constants (9 atoms): 2 s on 4 vCPUs (AMD EPYC).", "phonopy, phonon density of states from given force constants (9 atoms): 2 s on 4 vCPUs (AMD EPYC).", "phonopy, phonon dispersion from given force constants (9 atoms): 2 s on 4 vCPUs (AMD EPYC).", "Together these used 3.5 vCPU-hours."]}}